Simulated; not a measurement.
{"material": "amorphous SiO₂/largely crystalline HfO₂ with an oxide layer of 75% Ag and 25% Ti", "family": "dipole layers between amorphous silica and largely crystalline hafnia", "design": {"dopant": "Ag", "codopant": "Ti", "share": 25}, "added_cations_1e14_per_cm2": {"Ag": 5.44, "Ti": 1.81}, "method": "Learned potentials made this structure. NEP89 quenched the two films, and PET-MAD relaxed them, and then, with every mass set to 25 u, melted the middle of the stack at 5000 K, held it at 3200 K for 4.5 ps, cooled it to 1400 K in 9 ps and then to 100 K, and relaxed it. r²SCAN at 500 eV (PAW, Γ point, dipole correction) then relaxed it for up to 12 steps, towards 0.12 eV/Å. Atoms tagged 0 stayed where the potentials put them, and those tagged 2 moved as one body. The undoped stacks' and crystalline oxides' values were calculated beforehand in the DFT code, with the same PAW files. A threshold shift is the vacuum step of a blank, which is the same stack with a layer of HfO₂, less this stack's.", "check_against_measurements": "This method missed its check: for six elements, differences between mean shifts were 0.32 V off, where 0.25 was allowed and predicting no change gives 0.44. That supports a large change's direction, and not its size. The other quantities are unchecked. No measured shift was compared for Ag. Measured with Ti alone, in other stacks: about +0.25 V for 1 nm of its oxide (Maeng et al., Applied Physics Letters 96, 082905, 2010).", "limits": "There is no silicon channel, gate metal or fixed charge, and the layer was put at the interface by hand. The potentials have no explicit long-range electrostatics. PET-MAD's energies favour large dipoles more than r²SCAN's do, so it probably exaggerates differences between layers. The slab's free faces can set its gap. The melt's height is fixed by an assumed volume for each oxide, which the added thickness mostly repeats.", "note": "This is one small glass. Its step scatters from glass to glass by 0.6 to 1.2 V, depending on the layer, so only the mean of many is a prediction. A state's shares are as the DFT code divides it among the atoms, and another division would give other shares.", "zero_of_the_shifts": "The blank only adds HfO₂ to HfO₂, which should shift nothing, yet its vacuum step lies 0.26 ± 0.05 V from that of the stack with no layer, for an unknown cause. So the zero of these shifts is unsure by about that much, and those from the blank were mostly more negative than the measured ones.", "threshold_shift_of_all_cells_V": {"mean": -0.882, "standard_error": 0.079, "cells": 122, "mean_from_the_stack_with_no_layer": -0.603}, "r2SCAN": {"vacuum_step_hafnia_less_silica_eV": -0.41, "slab_gap_eV": 2.174, "highest_filled_state_shares": {"O": 0.45, "Si": 0.01, "Hf": 0.02, "Ag": 0.52, "Ti": 0.01}, "lowest_empty_state_shares": {"O": 0.34, "Si": 0.02, "Hf": 0.03, "Ag": 0.6, "Ti": 0.01}, "threshold_shift_V": -0.556, "largest_force_left_eV_per_angstrom": 0.085, "dopants": {"Ag": {"effective_coordination_number": 3.14, "oxygen_bond_angstrom": 2.278, "share_of_its_oxygens_on_Si": 0.53, "share_of_its_oxygens_on_Hf": 0.67}, "Ti": {"effective_coordination_number": 4.25, "oxygen_bond_angstrom": 1.861, "share_of_its_oxygens_on_Si": 0.5, "share_of_its_oxygens_on_Hf": 0.38}}, "Si_O_Si_bridges": 43, "oxygens_on_one_Si": 10, "O_O_bonds": 0}, "HSE06_on_that_structure": {"vacuum_step_hafnia_less_silica_eV": -0.45, "slab_gap_eV": 3.134}, "structure_from_the_learned_potentials": {"cell_angstrom": [10.5, 10.5, 29.0], "elements": "O Si Si Si O O O Si O O O O O O O Si O O Si Si O O Si O O Si O O Si O Si O Si O Si O O O Si O O O O O Si Si O O O Si O O O O Si O O Si O O O O O Si O Si O Si Si Si O O O O Hf O O O Hf Hf O Hf O Hf Hf O O Hf O O O O Hf O O O O Hf Hf O O O Hf O O Hf O O O O Hf O Hf Hf O O Hf Hf Hf O O O O O O O O O Hf O O Hf Hf Hf Hf O O O O Hf O O O O Ag O O Ti Ag O O Ti O O Ag Ag Ag Ag O", "tags": "000101011001010100111011011100010111100000010000100101010111101011000101121212111112222212121112122222221121222112121211212212111121221211222111111111111111111", "positions_angstrom": [[7.743, 0.365, 5.785], [9.655, 6.299, 8.404], [7.18, 1.645, 6.66], [9.234, 6.592, 11.647], [1.966, 5.513, 5.987], [2.417, 3.376, 9.857], [10.245, 7.582, 7.619], [2.464, 9.697, 10.492], [2.902, 0.765, 10.608], [6.762, 8.245, 5.591], [7.498, 1.3, 8.238], [1.066, 9.597, 11.272], [8.402, 5.485, 7.753], [7.025, 1.414, 12.464], [0.429, 5.288, 8.326], [10.473, 9.405, 12.41], [3.124, 0.401, 7.012], [3.268, 7.054, 7.75], [9.505, 6.29, 16.209], [1.338, 2.44, 12.782], [7.796, 6.598, 12.394], [9.973, 4.476, 6.034], [2.957, 4.922, 12.953], [2.939, 6.061, 11.795], [5.882, 6.712, 7.578], [0.086, 4.818, 13.676], [9.998, 7.877, 12.308], [7.309, 10.186, 10.35], [1.796, 0.036, 7.882], [5.55, 1.588, 6.461], [4.544, 6.226, 8.336], [0.301, 7.248, 16.394], [3.195, 3.532, 8.428], [9.294, 6.612, 9.998], [1.911, 0.038, 14.665], [8.174, 7.209, 16.086], [0.198, 3.2, 13.648], [1.057, 1.199, 8.776], [6.973, 10.341, 8.787], [4.412, 6.795, 5.451], [4.245, 4.676, 7.954], [9.366, 8.758, 5.599], [4.045, 2.17, 8.537], [1.653, 5.341, 13.902], [7.913, 9.271, 6.18], [8.308, 4.665, 6.356], [7.144, 5.593, 5.552], [2.264, 9.379, 8.927], [2.022, 1.242, 13.594], [2.872, 6.86, 6.172], [5.365, 10.351, 8.429], [4.684, 6.496, 9.905], [7.734, 9.245, 7.828], [3.472, 8.604, 11.078], [6.051, 6.814, 5.966], [0.737, 2.018, 11.339], [7.751, 3.126, 6.33], [7.637, 0.035, 11.914], [0.689, 9.588, 13.907], [5.171, 7.252, 12.363], [9.691, 5.333, 14.894], [1.903, 3.441, 7.416], [10.063, 5.306, 12.224], [0.908, 4.65, 6.893], [2.57, 3.443, 12.466], [4.047, 7.113, 11.248], [0.64, 10.018, 6.91], [0.274, 8.526, 6.419], [4.538, 0.976, 7.579], [1.781, 1.881, 10.101], [1.712, 7.989, 5.781], [9.253, 10.439, 12.2], [6.04, 7.519, 19.861], [2.216, 5.746, 21.727], [9.94, 2.246, 19.42], [10.189, 2.251, 21.521], [6.398, 5.721, 17.928], [2.217, 9.247, 21.73], [4.665, 2.181, 19.448], [4.816, 5.708, 19.366], [4.4, 4.793, 13.66], [10.157, 5.744, 19.404], [0.725, 9.316, 18.019], [3.683, 9.245, 23.128], [6.347, 0.502, 22.026], [7.462, 2.254, 21.728], [4.934, 5.752, 21.544], [6.347, 7.5, 22.026], [8.787, 0.551, 19.634], [4.978, 0.499, 23.5], [9.143, 5.325, 17.516], [7.793, 4.002, 23.544], [9.806, 9.274, 19.431], [6.129, 4.062, 19.918], [0.84, 3.993, 19.932], [7.46, 9.252, 21.731], [3.339, 9.775, 14.795], [3.682, 2.245, 23.128], [8.939, 2.25, 23.108], [10.232, 7.501, 23.475], [7.791, 0.503, 23.543], [10.188, 5.75, 21.521], [3.681, 5.746, 23.126], [4.934, 9.251, 21.545], [0.785, 7.519, 19.844], [1.992, 0.577, 18.129], [2.534, 7.495, 23.544], [6.069, 2.497, 17.997], [2.535, 3.996, 23.544], [4.978, 7.497, 23.501], [1.103, 0.496, 22.009], [3.265, 9.446, 17.673], [1.922, 7.635, 17.888], [1.102, 3.995, 22.006], [3.838, 5.036, 17.709], [2.534, 0.495, 23.549], [7.455, 4.002, 18.318], [8.939, 5.749, 23.108], [2.242, 3.904, 18.379], [1.274, 5.677, 18.113], [10.233, 3.997, 23.477], [8.33, 9.421, 17.797], [10.23, 0.5, 23.476], [4.978, 3.999, 23.502], [3.283, 7.377, 16.267], [4.935, 2.252, 21.545], [6.051, 0.404, 19.66], [5.686, 7.96, 14.96], [4.579, 9.155, 19.374], [3.492, 7.38, 19.283], [2.217, 2.244, 21.73], [7.298, 7.572, 17.927], [1.102, 7.497, 22.006], [8.938, 9.25, 23.108], [7.288, 0.705, 18.021], [7.461, 5.751, 21.729], [8.556, 2.3, 17.786], [8.84, 4.056, 19.725], [7.792, 7.5, 23.543], [6.347, 4.001, 22.027], [10.188, 9.25, 21.521], [1.38, 0.483, 16.087], [0.806, 0.544, 19.862], [3.363, 2.196, 17.795], [6.705, 0.868, 14.495], [3.56, 3.907, 19.88], [0.861, 2.359, 17.994], [4.421, 8.767, 16.047], [4.766, 2.261, 15.924], [5.628, 8.686, 17.647], [7.03, 9.315, 12.827], [6.559, 7.672, 13.351], [8.804, 7.398, 19.309], [3.513, 0.461, 19.649], [9.736, 9.513, 15.963], [1.794, 7.542, 14.479], [4.263, 5.042, 15.719], [5.591, 3.004, 13.176], [6.156, 0.349, 16.359]]}, "structure_after_r2SCAN": {"cell_angstrom": [10.5, 10.5, 29.0], "elements": "O Si Si Si O O O Si O O O O O O O Si O O Si Si O O Si O O Si O O Si O Si O Si O Si O O O Si O O O O O Si Si O O O Si O O O O Si O O Si O O O O O Si O Si O Si Si Si O O O O Hf O O O Hf Hf O Hf O Hf Hf O O Hf O O O O Hf O O O O Hf Hf O O O Hf O O Hf O O O O Hf O Hf Hf O O Hf Hf Hf O O O O O O O O O Hf O O Hf Hf Hf Hf O O O O Hf O O O O Ag O O Ti Ag O O Ti O O Ag Ag Ag Ag O", "tags": "000101011001010100111011011100010111100000010000100101010111101011000101121212111112222212121112122222221121222112121211212212111121221211222111111111111111111", "positions_angstrom": [[7.743, 0.365, 5.785], [9.655, 6.299, 8.404], [7.18, 1.645, 6.66], [9.202, 6.534, 11.62], [1.966, 5.513, 5.987], [2.419, 3.37, 9.852], [10.245, 7.582, 7.619], [2.458, 9.685, 10.494], [2.899, 0.755, 10.606], [6.762, 8.245, 5.591], [7.498, 1.3, 8.238], [1.04, 9.582, 11.229], [8.402, 5.485, 7.753], [6.953, 1.335, 12.446], [0.429, 5.288, 8.326], [10.428, 9.356, 12.343], [3.124, 0.401, 7.012], [3.268, 7.054, 7.75], [9.329, 6.143, 16.099], [1.32, 2.391, 12.756], [7.787, 6.522, 12.391], [9.973, 4.476, 6.034], [2.911, 4.898, 12.916], [2.9, 6.042, 11.758], [5.882, 6.712, 7.578], [0.031, 4.741, 13.598], [9.982, 7.823, 12.243], [7.276, 10.142, 10.341], [1.796, 0.036, 7.882], [5.55, 1.588, 6.461], [4.544, 6.226, 8.336], [0.113, 7.108, 16.309], [3.195, 3.532, 8.428], [9.262, 6.597, 9.974], [1.836, -0.047, 14.592], [7.984, 7.034, 15.941], [0.162, 3.128, 13.609], [1.057, 1.199, 8.776], [6.973, 10.341, 8.787], [4.412, 6.795, 5.451], [4.245, 4.676, 7.954], [9.366, 8.758, 5.599], [4.045, 2.17, 8.537], [1.586, 5.283, 13.852], [7.913, 9.271, 6.18], [8.308, 4.665, 6.356], [7.144, 5.593, 5.552], [2.264, 9.379, 8.927], [1.989, 1.18, 13.55], [2.872, 6.86, 6.172], [5.365, 10.351, 8.429], [4.667, 6.488, 9.897], [7.734, 9.245, 7.828], [3.461, 8.59, 11.08], [6.051, 6.814, 5.966], [0.719, 2.0, 11.307], [7.751, 3.126, 6.33], [7.592, -0.034, 11.913], [0.618, 9.532, 13.836], [5.18, 7.201, 12.324], [9.565, 5.218, 14.772], [1.903, 3.441, 7.416], [10.054, 5.236, 12.135], [0.908, 4.65, 6.893], [2.55, 3.401, 12.449], [4.027, 7.093, 11.247], [0.64, 10.018, 6.91], [0.274, 8.526, 6.419], [4.538, 0.976, 7.579], [1.783, 1.874, 10.096], [1.712, 7.989, 5.781], [9.213, 10.391, 12.143], [5.856, 7.34, 19.747], [2.004, 5.563, 21.615], [9.74, 2.077, 19.31], [9.977, 2.068, 21.408], [6.214, 5.553, 17.81], [2.005, 9.064, 21.618], [4.471, 2.019, 19.344], [4.63, 5.544, 19.266], [4.364, 4.809, 13.598], [9.965, 5.573, 19.289], [0.555, 9.155, 17.906], [3.47, 9.062, 23.015], [6.135, 0.32, 21.914], [7.25, 2.071, 21.616], [4.722, 5.569, 21.431], [6.135, 7.317, 21.914], [8.586, 0.376, 19.522], [4.765, 0.316, 23.388], [8.967, 5.164, 17.388], [7.581, 3.82, 23.432], [9.626, 9.103, 19.318], [5.926, 3.886, 19.796], [0.633, 3.82, 19.813], [7.247, 9.069, 21.619], [3.239, 9.66, 14.701], [3.47, 2.062, 23.016], [8.727, 2.068, 22.996], [10.019, 7.318, 23.363], [7.579, 0.32, 23.431], [9.976, 5.567, 21.408], [3.469, 5.563, 23.013], [4.722, 9.068, 21.432], [0.589, 7.352, 19.72], [1.813, 0.415, 18.046], [2.322, 7.312, 23.432], [5.89, 2.312, 17.901], [2.322, 3.813, 23.431], [4.766, 7.314, 23.389], [0.89, 0.313, 21.896], [3.102, 9.293, 17.574], [1.747, 7.468, 17.781], [0.89, 3.813, 21.894], [3.656, 4.867, 17.616], [2.322, 0.312, 23.436], [7.26, 3.832, 18.207], [8.727, 5.567, 22.996], [2.05, 3.736, 18.282], [1.094, 5.513, 18.005], [10.021, 3.814, 23.364], [8.154, 9.243, 17.688], [10.018, 0.317, 23.364], [4.766, 3.816, 23.39], [3.138, 7.232, 16.164], [4.723, 2.07, 21.433], [5.85, 0.22, 19.558], [5.577, 7.86, 14.91], [4.391, 8.992, 19.285], [3.308, 7.214, 19.172], [2.005, 2.061, 21.618], [7.116, 7.403, 17.812], [0.89, 7.314, 21.894], [8.726, 9.067, 22.996], [7.104, 0.53, 17.933], [7.249, 5.568, 21.617], [8.37, 2.127, 17.683], [8.639, 3.895, 19.607], [7.58, 7.317, 23.43], [6.135, 3.818, 21.914], [9.975, 9.067, 21.408], [1.269, 0.363, 16.006], [0.594, 0.358, 19.752], [3.183, 2.039, 17.694], [6.551, 0.753, 14.457], [3.356, 3.739, 19.785], [0.673, 2.185, 17.904], [4.268, 8.635, 15.984], [4.587, 2.116, 15.817], [5.452, 8.515, 17.57], [7.029, 9.225, 12.826], [6.54, 7.582, 13.373], [8.618, 7.219, 19.183], [3.312, 0.301, 19.557], [9.596, 9.412, 15.868], [1.615, 7.474, 14.416], [4.174, 4.887, 15.659], [5.505, 2.944, 13.149], [5.957, 0.145, 16.277]]}, "run_times": ["melt and quench of 2 cells with the learned potential PET-MAD, 64 runs (159 atoms): 2,038 to 5,096 s each on 4 vCPUs (AMD EPYC, Intel Xeon).", "r²SCAN relaxation, 122 runs (159 atoms): 91 to 1,051 s each on 16 vCPUs (AMD EPYC, Intel Xeon).", "HSE06 single point, 4 runs (159 atoms): 439 to 852 s each on 16 vCPUs (AMD EPYC, Intel Xeon)."]}